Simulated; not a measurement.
{"film": "amorphous In–Ga oxide (In:Ga = 1:1)", "defect": "one N in place of an O", "series": "N atoms in place of O in amorphous In–Ga oxide (In:Ga = 1:1), from site to site", "method": "Plane-wave PAW DFT in our DFT code, at the one k-point (¼, ¼, ¼) and at the film's own fixed lattice. r²SCAN found the structures, with the middle of a smooth cutoff at 330 eV in the searches and then at 540 eV. HSE06, DD-PBE0 and HISS are single points at those structures, at 510 eV. DD-PBE0 has 1/ε∞ = 0.275 of exact exchange, by the film's calculated ε∞, and HISS is a double range-separated hybrid. An even number of electrons was relaxed without spin, and then tested for a lower magnetic state in r²SCAN, but not in the hybrids. \"HSE06, relaxed\" is no single point, but has each structure converged again in HSE06. At each charge DFT relaxed starting structures about the site. Where a first round of those gave a form of the wanted sort, with an even number of electrons, a learned potential proposed more. The lowest form of that sort was taken, which needn't be the lowest in the cell. Where hops were searched, it then settled, step by step, into any lower minimum that it reaches with its charge kept, either over less than 0.2 eV or, if that minimum is no hop away, by a way no higher than its lowest hop. The film wasn't annealed about it. At −1 it's the ion N³⁻ at the chosen O's site, or within 2.5 Å of it. At 0 that N has one hole, and at +1 it's bonded to a neighbouring O, wherever the two then lie. A lone N with two holes, or one that is bonded to several O, wasn't searched. A single hole counts as trapped if two atoms have at least 0.45 of its spin in r²SCAN, by Hirshfeld's moments. r²SCAN tends to spread a hole, and to distort the film too little about it. It may find none where a hybrid would, and the hybrids' single points may bind one too weakly. That, or a missed form, would make the correlation energy U too low. A formation energy has the Fermi level at the same method's conduction edge, counts N from ½N₂ and O from ½O₂ at rest, and has Kumagai and Oba's correction for a charge's images. A level (q/q′) is the Fermi level at which those charges' lowest forms tie. Unless they say otherwise, levels are counted from the same method's conduction edge in the perfect cell, with its atoms at rest, so a positive one is in the band. The valence edge is that cell's highest filled level, and a level under it means that the holes would rather be in the band. Two charges' forms may lie at different places, and what is calculated from both then includes the energy of that move. The edges are from a 2×2×2 mesh through Γ. Electrons that spread over more than a quarter of the atoms are the band's, and give no value. Atoms' charges and spins, lengths and harmonic wavenumbers are r²SCAN's, the last with all but the defect's own atoms held. A free energy adds the ideal gases, those atoms' modes and an O₂'s spin states, less the chosen O's three modes for each O of the film that those atoms include or replace, and no other change in the film's vibrations or edges. To see whether the glass itself had relaxed, each of r²SCAN's forms was undone and relaxed, which can miss a gain. A form one hop away wasn't, and may include one. It's the end of a hop that was recorded, and others may end lower. In, Ga and Zn count as bonded to O, F or N within 2.65, 2.35 and 2.5 Å, and to Cl within 0.35 more. Two anions are bonded within 2.1 Å, or 2.3 with Cl. A metal's count of O leaves out an added O₂. Its bond to O is broken or made if it passes that length by 0.15 Å on both sides. Coordinates are in Å from the middle of the defect's anions, or from the O that has most of a lone hole, as are a form's distances to the chosen site and to other forms. The film's change leaves out any atom that is added or taken out, with its bonds.", "film's_making": "The film is modelled by 8 cubic, periodic and stoichiometric cells of 180 atoms, with no surface and no hydrogen of their own. A learned potential cooled each from a melt, at 10 K/ps from 1,900 to 700 K, at no pressure. r²SCAN relaxed the cells to zero pressure, though a cube keeps a shear stress of about 1 GPa, and aged them: it put a vacancy (neutral, and +2) or a proton at each O, or a hydride beside each metal atom, relaxed, undid that and relaxed again, and kept any form that was over 0.04 eV lower with no O–O or metal–metal bond. A wider search can still find lower ones. A sputtered or ALD film isn't made so, and its structure may differ.", "known_errors": "At 30 sites of ten such defects in three compositions, r²SCAN's search was repeated with up to twice the starts and other random shakes. Of their 55 forms, 51 kept their energy within 0.05 eV. The other four differed by 0.3 to 0.5 eV (20 to 35% of r²SCAN's mean gap), two each way, so a search can miss a lower form. In cells four times as large, relaxed again in r²SCAN at the lower cutoff and with no new search, 55 formation energies moved by 0.13 eV, and 39 levels by 0.12 (root mean squares; both about 9% of that gap). Those of charged added O, of two holes and of two trapped electrons moved by up to 0.5. At the same structures, 16 r²SCAN levels differed in VASP by 0.04 eV, and 47 formation energies by 0.08 (root mean squares; 3 and 6% of that gap). From each method's conduction edge, 27 two-electron levels of added O, and of N, F or Cl in an O's place, lay on average 0.60 eV higher in r²SCAN than in the RPA with G₀W₀'s edge, and 0.42 higher in HSE06 (20 and 14% of G₀W₀'s gap). DD-PBE0's and HISS's differed from the RPA's by 2 and 4% of it (root mean squares).", "lab_check": "No energy or level of this defect in an amorphous film was compared with a measurement, so those and their trends with composition are unchecked. In crystals, the enthalpies of making Zn₃N₂, GaN and InN from their metals' oxides and N₂, with O₂ given off, were compared with measured ones, at 298 K and with r²SCAN's harmonic modes. HSE06's were 8% too low (0.39 eV for each N; a root mean square), which misses our bar of 0.2 eV, DD-PBE0's 8%, r²SCAN's 6% and HISS's 3%. HSE06's changes between metals were off by 22% of the measured changes, within our bar of 50%. In crystalline ZnO, the (0/−1) level's depth under the conduction edge was compared with a measured optical threshold. HSE06's was 45% too shallow (0.95 eV), which misses our bar of 0.3 eV, r²SCAN's 72%, DD-PBE0's 30% and HISS's 27%, though a threshold can overstate a level's depth. There HSE06 puts most of the neutral form's hole on N, as is observed. The level's change between oxides is unchecked. HSE06's gap of amorphous InGaZnO₄ is 21% under measured ones, and DD-PBE0's and HISS's are 8 to 9% over.", "cell": {"atoms": "In36 Ga36 O108", "side_Å": 13.2, "film's_density_g/cm³": 6.02}, "site": "cell 3, site 149 (InGa3), an O that was chosen at random, apart from its cell's others", "that_O_in_the_perfect_film": {"its_metals_(and_how_many_O_each_has)": "Ga at 1.89 Å (5 O), Ga at 1.92 Å (4 O), In at 2.16 Å (6 O), Ga at 2.20 Å (5 O)", "Bader_charge_e": -1.34, "electron's_potential_energy_over_the_mean_at_O_eV": -0.31, "atoms_within_3.5_Å_of_it_xyz": "O 0.00 0.00 0.00; Ga 0.97 -0.87 1.37; Ga -1.59 1.03 0.28; In 0.39 1.38 -1.61; Ga -0.32 -1.84 -1.16; O -0.12 -0.65 -2.55; O 0.81 -2.53 0.18; O -1.78 1.32 -1.53; O -0.82 2.35 1.29; O -0.45 -1.67 2.26; O 1.22 0.69 2.49; O 1.82 2.32 -0.15; Ga 0.99 2.31 1.59; O -1.91 -2.31 -0.34; O 2.81 -0.88 0.88; O -2.98 0.16 1.07"}, "cell's_gap_eV": {"r²SCAN": 1.75, "HSE06": 2.8, "DD-PBE0": 3.75, "HISS": 3.79, "HSE06, relaxed": 2.83}, "calculated_static_permittivity_in_the_correction": 12.9, "charges": [{"charge": "+1", "starting_structures": "33", "it_is": "N bonded to an O", "bonds": ["O–N at 1.518 Å"], "its_anions": [{"atom": "O", "its_metals_(and_how_many_O_each_has)": "Ga at 1.93 Å (4 O), In at 2.28 Å (6 O)", "Bader_charge_e": -0.91}, {"atom": "N", "its_metals_(and_how_many_O_each_has)": "Ga at 1.97 Å (4 O), Ga at 2.03 Å (3 O), In at 2.21 Å (5 O)", "Bader_charge_e": -0.95}], "from_the_chosen_site_Å": 1.58, "film's_change": {"furthest_move": "Ga by 0.92 Å", "move_over_0.5_Å": "1 Ga, 2 O and 1 In", "bonds_broken": "4 In–O and 3 Ga–O", "bonds_made": "2 In–O and 1 Ga–O"}, "atoms_within_3.5_Å_xyz": "O 0.50 0.53 0.21; N -0.50 -0.53 -0.21; Ga -0.27 1.10 1.89; Ga -0.08 -1.95 1.09; In -0.88 0.33 -2.21; Ga -2.43 -0.03 0.13; In 2.64 0.10 -0.43; O -0.22 -0.64 2.63; O -2.02 1.25 1.38; O 1.85 -1.87 0.93; O -0.88 2.36 -1.53; O 1.00 0.84 -2.97; O -2.95 0.06 -1.63; O 2.49 -1.18 -1.96; O 2.64 2.12 0.22; In 1.03 3.09 -1.01", "its_own_atoms'_wavenumbers_cm⁻¹": [786, 641, 556, 452, 350, 332], "highest_filled_Kohn–Sham_level,_where_it's_over_the_valence_edge_and_lies_at_the_defect,_from_the_conduction_edge_eV": {"r²SCAN": -1.55, "HSE06": -2.51, "DD-PBE0": -3.44, "HISS": -3.44, "HSE06, relaxed": -2.43}, "formation_energy_eV": {"r²SCAN": 5.61, "HSE06": 5.73, "DD-PBE0": 6.16, "HISS": 6.31, "HSE06, relaxed": 5.78}, "of_which_the_images'_correction_in_r²SCAN_eV": 0.08, "to_add_for_a_free_energy_eV": {"against": "1 bar of N₂ and 0.2 bar of O₂"}}, {"charge": "0", "starting_structures": "7, of which 1 shared their charge with a band, or had no bond to hold it", "its_anions": [{"atom": "N", "its_metals_(and_how_many_O_each_has)": "Ga at 1.89 Å (4 O), Ga at 1.92 Å (3 O), In at 2.11 Å (5 O)", "Bader_charge_e": -1.23, "spin": 0.71}], "atoms_with_at_least_0.1_of_the_hole's_spin": [{"atom": "N", "its_metals_(and_how_many_O_each_has)": "Ga at 1.89 Å (4 O), Ga at 1.92 Å (3 O), In at 2.11 Å (5 O)", "Bader_charge_e": -1.23, "spin": 0.71, "is_the_defect's_own_atom": true}], "from_the_chosen_site_Å": 0.21, "film's_change": {"furthest_move": "Ga by 0.23 Å"}, "atoms_within_3.5_Å_xyz": "N 0.00 0.00 0.00; Ga 0.91 -1.06 1.28; Ga -1.69 0.90 0.19; In 0.34 1.24 -1.68; Ga -0.45 -2.22 -1.32; O -0.87 2.20 1.24; O -0.24 -0.90 -2.56; O 1.20 0.52 2.43; O -1.89 1.19 -1.62; Ga 0.94 2.14 1.52; O 0.71 -2.71 0.05; O 1.80 2.22 -0.20; O -0.48 -1.88 2.21; O 2.75 -1.15 0.87; O -3.07 0.00 0.98; O -1.99 -2.50 -0.39", "formation_energy_eV": {"r²SCAN": 4.93, "HSE06": 4.97, "DD-PBE0": 4.98, "HISS": 5.05, "HSE06, relaxed": 4.97}}, {"charge": "−1", "starting_structures": "22", "it_is": "a nitride ion", "its_anions": [{"atom": "N", "its_metals_(and_how_many_O_each_has)": "Ga at 1.87 Å (4 O), Ga at 1.89 Å (3 O), Ga at 2.00 Å (4 O), In at 2.11 Å (5 O)", "Bader_charge_e": -1.64}], "from_the_chosen_site_Å": 0.09, "film's_change": {"furthest_move": "O by 0.14 Å"}, "atoms_within_3.5_Å_xyz": "N 0.00 0.00 0.00; Ga 0.93 -0.78 1.42; Ga -1.57 1.00 0.33; Ga -0.35 -1.68 -1.02; In 0.36 1.40 -1.53; O -0.25 -0.63 -2.57; O 0.76 -2.59 0.31; O -1.90 1.40 -1.47; O -0.88 2.38 1.38; O -0.45 -1.61 2.39; O 1.26 0.76 2.57; Ga 0.94 2.36 1.65; O -1.95 -2.31 -0.26; O 1.82 2.43 -0.06; O 2.79 -0.89 0.99; O -3.02 0.22 1.14", "its_own_atoms'_wavenumbers_cm⁻¹": [813, 596, 504], "highest_filled_Kohn–Sham_level,_where_it's_over_the_valence_edge_and_lies_at_the_defect,_from_the_conduction_edge_eV": {"r²SCAN": -1.1, "HSE06": -2.01, "DD-PBE0": -2.92, "HISS": -2.86, "HSE06, relaxed": -2.05}, "formation_energy_eV": {"r²SCAN": 4.11, "HSE06": 3.87, "DD-PBE0": 3.49, "HISS": 3.67, "HSE06, relaxed": 3.81}, "of_which_the_images'_correction_in_r²SCAN_eV": 0.12, "to_add_for_a_free_energy_eV": {"against": "1 bar of N₂ and 0.2 bar of O₂", "100 °C": -0.04}}], "between_the_charges'_forms_in_r²SCAN_Å": {"+1 and 0": 1.4, "+1 and −1": 1.6, "0 and −1": 0.3}, "levels_from_the_conduction_edge_eV": {"(+1/−1)": {"r²SCAN": -0.75, "HSE06": -0.93, "DD-PBE0": -1.33, "HISS": -1.32, "HSE06, relaxed": -0.98}, "(+1/0)": {"r²SCAN": -0.69, "HSE06": -0.76, "DD-PBE0": -1.18, "HISS": -1.26, "HSE06, relaxed": -0.81}, "(0/−1)": {"r²SCAN": -0.82, "HSE06": -1.11, "DD-PBE0": -1.49, "HISS": -1.38, "HSE06, relaxed": -1.16}}, "those_levels_over_the_valence_edge_eV": {"(+1/−1)": {"r²SCAN": 0.99, "HSE06": 1.87, "DD-PBE0": 2.41, "HISS": 2.47, "HSE06, relaxed": 1.85}, "(+1/0)": {"r²SCAN": 1.06, "HSE06": 2.05, "DD-PBE0": 2.57, "HISS": 2.53, "HSE06, relaxed": 2.03}, "(0/−1)": {"r²SCAN": 0.93, "HSE06": 1.7, "DD-PBE0": 2.26, "HISS": 2.41, "HSE06, relaxed": 1.67}}, "correlation_energy_U,_the_second_electron's_level_less_the_first's_eV": {"r²SCAN": -0.13, "HSE06": -0.35, "DD-PBE0": -0.31, "HISS": -0.12, "HSE06, relaxed": -0.36}, "stablest_of_these_charges_at_the_conduction_edge,_before_any_hop": {"r²SCAN": "−1", "HSE06": "−1", "DD-PBE0": "−1", "HISS": "−1", "HSE06, relaxed": "−1"}, "those_methods_agree_on_it": true, "formation_energy_of_this_site's_bare_vacancy,_before_any_settling_elsewhere,_by_charge_eV": {"+2": {"r²SCAN": 3.03, "HSE06": 3.09, "DD-PBE0": 3.92, "HISS": 4.06, "HSE06, relaxed": 3.17}, "0": {"r²SCAN": 3.59, "HSE06": 3.31, "DD-PBE0": 3.36, "HISS": 3.66, "HSE06, relaxed": 3.33}}, "energy_of_filling_it_from_½N₂,_with_electrons_at_the_conduction_edge_eV": {"from charge 0 to −1": {"r²SCAN": 0.52, "HSE06": 0.56, "DD-PBE0": 0.13, "HISS": 0.02, "HSE06, relaxed": 0.48}, "from charge +2 to −1": {"r²SCAN": 1.07, "HSE06": 0.77, "DD-PBE0": -0.43, "HISS": -0.39, "HSE06, relaxed": 0.63}}, "notes": ["At charge +1, the film doesn't go back once the defect is undone, but in r²SCAN stays 0.12 eV over where it began."], "note_on_the_runs": "A run of rough relaxations has up to four, with the time of all and the steps of the longest.", "run_times": ["rough r²SCAN relaxations of a search, in our DFT code, 31 runs (180 atoms): 77 to 2,247 s each on 4 vCPUs (AMD EPYC, Intel Xeon).", "relaxations with a learned potential, and not DFT, 2 runs (180 atoms): 8 s each on one shared H100.", "r²SCAN relaxation and single point, in our DFT code, 4 runs (180 atoms): 180 to 292 s each on 8 vCPUs (AMD EPYC).", "single points in HSE06, DD-PBE0, HISS, with the search for lower states, in our DFT code, 3 runs (180 atoms): 44 to 102 s each on one H100.", "HSE06 relaxation and single point, in our DFT code, 3 runs (180 atoms): 25 to 50 s each on one H100.", "r²SCAN force constants by finite differences, in our DFT code, 3 runs (180 atoms): 221 to 548 s each on 8 vCPUs (AMD EPYC).", "the molecule N₂ in each method, with its modes, in our DFT code (2 atoms): 189 s on 8 vCPUs (AMD EPYC).", "the molecule O₂ in each method, in our DFT code (2 atoms): 256 s on 8 vCPUs (AMD EPYC).", "rough r²SCAN relaxations of a search, in our DFT code (180 atoms): 62 s on 8 vCPUs (AMD EPYC).", "r²SCAN relaxation and single point, in our DFT code (180 atoms): 14 s on one H200.", "single points in HSE06, DD-PBE0, HISS, with the search for lower states, in our DFT code (180 atoms): 44 s on one H200.", "HSE06 relaxation and single point, in our DFT code (180 atoms): 23 s on one H200.", "single points in r²SCAN, HSE06, DD-PBE0, HISS, with the search for lower states, in our DFT code (180 atoms): 140 s on one H200.", "single points in HSE06, with the search for lower states, in our DFT code (180 atoms): 39 s on one H200."]}